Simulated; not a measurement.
{"formula": "Tl3SeF", "space_group": "P2_1/m", "property": "spin–orbit splittings at the band edges", "method": {"name": "r²SCAN with spin–orbit coupling", "program": "dft", "known_error": "In our tests on 11 semiconductors with no atom heavier than tellurium, r²SCAN's split-off energies were typically 5% under the measured ones (in Carrier and Wei, arXiv:cond-mat/0403409), while its gaps are usually too narrow, and its spin splittings have had only one test against measurement (Sakano et al., arXiv:1205.3005)."}, "notes": ["The bands, and so the gap, were made self-consistent with spin–orbit coupling, with no atom moved.", "The crystal has an inversion, which with time reversal keeps every level twofold, so no band's spins are split.", "Coordinates of k are in the reciprocal axes of the conventional cell.", "The remaining notes are on the crystal's structure and ground state.", "With spin–orbit coupling a gap in r²SCAN+rVV10 is usually too narrow, so it needn't be nearer the real one than the gap without."], "caution": "The crystal's structure or ground state is in some doubt; see the notes after the results.", "structure": {"cell": {"a": 7.741, "b": 4.213, "c": 8.44, "beta": 96.03}, "sites": [["Tl", "2e", 0.0295, 0.25, 0.2078], ["Tl", "2e", 0.6131, 0.25, 0.8448], ["Tl", "2e", 0.714, 0.25, 0.4587], ["Se", "2e", 0.2357, 0.25, 0.8977], ["F", "2e", 0.4049, 0.25, 0.4051]], "relaxed_in": "r²SCAN+rVV10", "starting_structure": "a calculated one from the Alexandria database"}, "values": {"r²SCAN_gap_without_the_coupling_eV": 0.39, "r²SCAN_gap_with_the_coupling_eV": 0.28, "valence_top_at": "zone-boundary point k = (0, 0, 0.5)", "conduction_bottom_at": "near k = (0.5, 0.4, 0)", "valence_spin_splitting_meV": 0, "valence_spin_splitting_coefficient_α_eV_Å": 0, "conduction_spin_splitting_meV": 0, "conduction_spin_splitting_coefficient_α_eV_Å": 0}, "ground_state": {"method": "r²SCAN+rVV10", "program": "dft", "energy_above_hull_meV_per_atom": 52, "magnetic_order": "none"}, "notes_on_the_results": {"notes": ["Without the coupling, neither edge is a threefold level that lies clear of the other bands, so no split-off energy is given.", "The remaining notes are on the crystal's structure and ground state.", "The crystal's strongest bonds, judged by their lengths, formed layers before its relaxation, and now form a three-dimensional network.", "In r²SCAN+rVV10, a gap as narrow as this crystal's is often half the real one, or less."]}, "run_times": {"this_property": ["r²SCAN single point, 2 runs (10 atoms): 16 s (36 k-points) and 19 s (144 k-points) on 4 vCPUs (Intel Xeon).", "r²SCAN single point with band energies, 2 runs (10 atoms, 80 k-points): 10 s (bands at 66 k-points) and 20 s (bands at 151 k-points) on 16 vCPUs (Intel Xeon).", "r²SCAN single point with band energies (10 atoms, 80 k-points, bands at 45 k-points): 31 s on 4 vCPUs (Intel Xeon).", "r²SCAN+SOC single point with band energies (10 atoms, 60 k-points, with a search for the band edges over many further k-points): 21 s on 16 vCPUs (Intel Xeon).", "Together these used 18 vCPU-minutes."]}}